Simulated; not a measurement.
{"formula": "CrAsO4", "space_group": "Imma", "property": "lattice thermal conductivity", "of": {"temperature_K": 300}, "method": {"name": "the phonons' Boltzmann equation with three-phonon, four-phonon and isotope scattering but none by spins, and wave-like tunnelling between branches, on forces from r²SCAN+U", "program": "The DFT code, phono3py 4.13 and FourPhonon 1.3, with our own scripts for the force constants", "known_error": "Our test against measurement left out runs that failed such a check."}, "notes": ["The crystal is taken as perfectly ordered, and any mixing of its elements on one kind of site, as in a solid solution, would usually lower the conductivity, and greatly if their masses differ widely.", "An element's sites are numbered in the order in which the structure lists them.", "Wavevectors q are in the reciprocal axes of the conventional cell.", "The remaining notes are on the crystal's structure and ground state.", "A real form can lie above another if it is made at high pressure or temperature. DFT can also misrank two forms, as r²SCAN puts rutile above anatase, and hcp Co above bcc.", "In our tests on oxides, the gap in r²SCAN with a U missed measured ones by 0.5 eV on average, and was about as often too wide as too narrow.", "r²SCAN+U can choose the wrong magnetic order, or give one to a crystal that really has none."], "caution": "Some of these results are doubtful; see the notes after them.", "structure": {"cell": {"a": 10.622, "b": 13.338, "c": 6.499}, "sites": [["Cr", "4a", 0, 0, 0], ["Cr", "8g", 0.25, 0.1357, 0.25], ["As", "4e", 0, 0.25, 0.061], ["As", "8g", 0.25, 0.5742, 0.25], ["O", "8h", 0, 0.144, 0.9248], ["O", "8i", 0.1287, 0.25, 0.2199], ["O", "16j", 0.1357, 0.0184, 0.2078], ["O", "16j", 0.2146, 0.1414, 0.5452]], "relaxed_in": "r²SCAN+U (U = 1 eV on Cr)", "starting_structure": "a calculated one from the Materials Project"}, "values": {"conductivity_W_per_m_K": null}, "ground_state": {"method": "r²SCAN+U", "program": "dft", "energy_above_hull_meV_per_atom": 17, "magnetic_order": "ferrimagnetic", "kind_of_order_is_decided_in_this_method": false}, "notes_on_the_results": {"notes": ["The conductivity isn't settled, since the mesh of phonons is too coarse for it.", "The solution itself came to 12.8 W/(m K), as a mean over directions. That and the figures below may be far off, and count as no values. The force constants were fitted to the forces in 40 randomly displaced supercells, with Born charges found by perturbation theory with PBEsol+U, on the crystal as relaxed in that, with a U of 2.8 eV on Cr.", "By direction, the solution came to 10.2 W/(m K) along a, 12.5 along b and 15.6 along c.", "The forces are those of the ferrimagnetic state that was calculated, at 0 K. Its spins then have less symmetry than the crystal, so the fit averages the force constants over their domains, and misses the harmonic forces by 0.3%. Heat that the spins carry is left out, and so is their scattering of phonons. That scattering would lower the lattice's part, above all where the spins are disordered. In our test at 300 K, MnF₂, MnO and MnTe, and NiO and Fe₂O₃ with a U, came out at 0.7 to 1.4 times their measured conductivities, but Cr₂O₃ at 3.4 times.", "The heat capacity is 2.26 MJ/(m³ K). In displacements as large as classical thermal motion's, the cubic forces are 14% of the harmonic ones. The strongest bonds set that figure, which says little of a loosely held atom. Over all the modes, most of which carry little heat, the phonons' widths are on average 1.1% of their frequencies. Four-phonon collisions make 5% of the scattering of those that carry the heat.", "Half of the heat is carried by phonons below 62 cm⁻¹, and nine tenths below 140, in a spectrum that reaches 992. Half is carried by free paths of over 110 nm, in modes that hold 0.65% of the heat capacity. Half is carried by phonons that are faster than 3.4 km/s, and half by those that live longer than 30 ps. These medians follow whichever modes still carry the heat, so more scattering can raise them.", "By frequency, 25% of the heat is carried below 50 cm⁻¹, and from there, in steps of 25 cm⁻¹, the shares are 38, 17, 7, 5, 2, 1 and 1%, with 5% above 225. By branch, counted from the lowest at each wavevector, the first 6 carry 28, 27, 22, 5, 2 and 1%, and the other 102 together 15%.", "These are the 8 modes with the largest shares of the heat on this mesh of 126 wavevectors, each with its number of equivalent wavevectors, its frequency, speed and lifetime, and their joint share: branch 1 at q = (0, 0, 1/7), ×2, 26 cm⁻¹, 3.7 km/s, 210 ps, 4.8%; branch 3 at q = (0, 1/3, 0), ×2, 61 cm⁻¹, 7.0 km/s, 42 ps, 4.1%; branch 3 at q = (0, 1/3, 1/7), ×4, 73 cm⁻¹, 6.2 km/s, 30 ps, 3.8%; branch 1 at q = (0, 1/3, 0), ×2, 27 cm⁻¹, 3.2 km/s, 170 ps, 3.5%; branch 3 at q = (0, 0, 1/7), ×2, 54 cm⁻¹, 6.8 km/s, 46 ps, 3.4%; branch 1 at q = (1/3, 0, 1/7), ×4, 44 cm⁻¹, 3.3 km/s, 74 ps, 3.4%; branch 2 at q = (0, 1/3, 0), ×2, 29 cm⁻¹, 3.4 km/s, 140 ps, 3.1%; branch 2 at q = (1/3, 1/3, 1/7), ×8, 62 cm⁻¹, 3.7 km/s, 31 ps, 2.9%. The modes nearest Γ also stand for the longer waves that the mesh misses, so their shares, and those of the lowest frequencies, depend on the mesh.", "It would be 5% higher without four-phonon scattering, the same with one isotope of each element, and the same by relaxation times. Tunnelling between modes gives 4% of it, or 0.46 W/(m K), which is left out of the shares of the heat above. Our own correction for the longest sound waves, which phono3py's mesh samples poorly, gives 19% of the conductivity. In grains of 100 nm, whose walls scatter every phonon, it is 6.10 W/(m K), or 48% as much. That includes 0.46 W/(m K) of tunnelling, which was calculated again with the walls' scattering added to the modes' widths. Of the heat in those grains, tunnelling aside, half is carried below 83 cm⁻¹ and nine tenths below 222, and the lowest three branches carry 57%. With tunnelling, the conductivity within such a grain is 4.95 W/(m K) along a, 5.65 along b and 7.71 along c. Tunnelling isn't calculated again for the mean values without four-phonon scattering and with one isotope of each element, but is held at 0.46 W/(m K).", "By the fitted force constants, the lowest optical mode at Γ is 82 cm⁻¹, with 43% of its kinetic energy on As (43% on As2), 36% on O (21% on O4 and 15% on O3) and 21% on Cr (21% on Cr2); and the lowest mode of the waves that double the cell, at q = (1/2, 1/2, 0), is 63 cm⁻¹, moving the atoms mostly along c, with 40% of its kinetic energy on As (31% on As2), 35% on O (15% on O4 and 11% on O3) and 25% on Cr (20% on Cr2). A mode can be low because its atoms are heavy, so these shares needn't show which atom is held most loosely.", "A separate calculation of its harmonic spectrum, by frozen waves, found no imaginary mode at its own wavevectors.", "The remaining notes are on the crystal's structure and ground state.", "The crystal lies 17 meV per atom above another structure of this formula, one from our own calculations in space group Pbcn.", "The magnetic order is undecided, since the lowest states are too close to rank with confidence.", "The gap depends on the order: in r²SCAN+U and on the same k-points, another state, with opposed spins and no net moment, has a gap that is 0.16 eV narrower."]}, "run_times": {"this_property": ["Drawing of randomly displaced supercells: 3 s on 4 vCPUs (AMD EPYC).", "r²SCAN+U single point, 44 runs (spin-polarised): from 23 s (108 atoms, 2 k-points) to 1.7 min (180 atoms, 4 k-points) on 16 vCPUs (AMD EPYC), summing to 33 min.", "PBEsol+U single point (36 atoms, 24 k-points, spin-polarised): 35 s on 4 vCPUs (AMD EPYC).", "PBEsol+U single point (36 atoms, 96 k-points, spin-polarised): 45 s on 16 vCPUs (AMD EPYC).", "PBEsol+U relaxation (36 atoms, 24 k-points, spin-polarised, 5 steps): 28 s on 16 vCPUs (AMD EPYC).", "PBEsol+U single point with band energies, 2 runs (36 atoms, 96 k-points, spin-polarised): 66 s (bands at 41 k-points) and 97 s (bands at 61 k-points) on 16 vCPUs (AMD EPYC).", "PBEsol+U DFPT permittivity and Born charges with their ground state (36 atoms, 45 k-points, further k-points of its own for the field's response, spin-polarised): 3.0 min on 16 vCPUs (AMD EPYC).", "phono3py and FourPhonon, phonon Boltzmann transport with three-phonon scattering and randomly sampled four-phonon processes, after a fit of force constants to given forces (36 atoms, 126 three-phonon q-points): 9.5 min on 16 vCPUs (AMD EPYC).", "Together these used 13 vCPU-hours."]}}